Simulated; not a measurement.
{"formula": "ThIr2Si2", "space_group": "P4/nmm", "property": "plasma frequency and Fermi velocity", "method": {"name": "r²SCAN", "program": "The DFT code and BoltzTraP2 26.3.1", "known_error": "In our tests on 28 metals, its plasma frequencies missed the measured ones by 13% in the median and were mostly too high, most of all in the magnets Fe and FeSn, at 1.7 and 2.6 times the measured."}, "notes": ["BoltzTraP2 interpolated the bands from 300 irreducible k-points. The sums over the Fermi surface are at 300 K, without spin–orbit coupling. The plasma frequency is Drude's, unscreened. All electrons are taken to have one mean free path λ, which isn't calculated. Correlations that make electrons heavier are left out."], "structure": {"origin_choice": 2, "cell": {"a": 4.18, "c": 9.923}, "sites": [["Th", "2c", 0.25, 0.25, 0.2567], ["Ir", "2a", 0.75, 0.25, 0], ["Ir", "2c", 0.25, 0.25, 0.6263], ["Si", "2b", 0.75, 0.25, 0.5], ["Si", "2c", 0.25, 0.25, 0.8701]], "relaxed_in": "r²SCAN", "starting_structure": "a calculated one from the Materials Project"}, "values": {"plasma_frequency_eV": 3.56, "rms_fermi_velocity_1e5_m_per_s": 3.96, "resistivity_times_mean_free_path_1e-16_ohm_m2": 16.9, "lowest_plasma_frequency_eV": 1.78, "highest_plasma_frequency_eV": 4.18, "resistivity_times_mean_free_path_along_best_axis_1e-16_ohm_m2": 12.8, "resistivity_times_mean_free_path_along_worst_axis_1e-16_ohm_m2": 47.2}, "ground_state": {"method": "r²SCAN", "program": "dft", "energy_above_hull_meV_per_atom": 0, "magnetic_order": "none"}, "notes_on_the_results": {"notes": ["The plasma frequency is 4.18 eV in the ab plane and 1.78 along c, with a root mean square of 3.56. On their own k-mesh, these sums have 0.54 states per eV and atom at the Fermi level.", "The resistivity times λ is 12.8 × 10⁻¹⁶ Ω m² in the ab plane and 47.2 along c, with a harmonic mean of 16.9."]}, "run_times": {"this_property": ["r²SCAN single point with band energies (10 atoms, 256 k-points, bands at 56 k-points): 21 s on 4 vCPUs (AMD EPYC).", "r²SCAN single point with band energies, 4 runs (10 atoms, 256 k-points): from 7 s (bands at 126 k-points) to 19 s (bands at 320 k-points) on 16 vCPUs (AMD EPYC), summing to 49 s.", "BoltzTraP2, band interpolation and Boltzmann transport, 3 runs (10 atoms, 6 bands): from 3 s (56 irreducible k-points) to 3 s (300 irreducible k-points) on 4 vCPUs (Intel Xeon), summing to 9 s.", "Together these used 15 vCPU-minutes."]}}